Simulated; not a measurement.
{"formula": "Sr3Ag7Ga2", "space_group": "R-3m", "property": "Bader charges", "method": {"name": "r²SCAN, with Bader's analysis of the density", "program": "our DFT code", "known_error": "In our tests on over 100 crystals, our DFT code's and VASP's mean charges of an element differed by 0.01 e in the median, and by about 0.3 e at most, in perchlorates, where our DFT code's match a calculation with all the electrons."}, "notes": ["Sites are numbered by element in the order of the structure's list, and are given only where an element's atoms differ by 0.05 e or more.", "A Bader charge is not an oxidation state: in a salt it's usually smaller, and in an alloy it also counts how the atoms share the space.", "Our own script averages the atoms' charges, and gives any maximum of the density on a bond between two like atoms of a non-metal or metalloid to those atoms.", "Electrons between the atoms, as in an electride, count as an atom's unless the density has a maximum there."], "structure": {"cell": {"a": 5.851, "c": 27.174}, "sites": [["Sr", "3a", 0, 0, 0], ["Sr", "6c", 0, 0, 0.143], ["Ag", "3b", 0, 0, 0.5], ["Ag", "18h", 0.1658, 0.8342, 0.4125], ["Ga", "6c", 0, 0, 0.3314]], "relaxed_in": "r²SCAN", "starting_structure": "a calculated one from the Alexandria database"}, "values": {"mean_charges_e": {"Sr": 1.33, "Ag": -0.56, "Ga": -0.02}, "charges_of_unlike_sites_e": {"Sr1": 1.38, "Sr2": 1.31, "Ag1": -0.63, "Ag2": -0.55}, "mean_basin_volumes_Å3": {"Sr": 20.3, "Ag": 24.2, "Ga": 19.1}}, "ground_state": {"method": "r²SCAN", "program": "our DFT code", "energy_above_hull_meV_per_atom": 93, "magnetic_order": "none"}, "run_times": {"this_property": ["Our DFT code, r²SCAN single point with Bader charges (12 atoms, 392 k-points): 45 s on 4 vCPUs (Intel Xeon)."]}}